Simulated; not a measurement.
{"formula": "Ba4SnSb4", "space_group": "P4_2/nmc", "property": "spin–orbit splittings at the band edges", "method": {"name": "r²SCAN with spin–orbit coupling", "program": "dft", "known_error": "In our tests on 11 semiconductors with no atom heavier than tellurium, r²SCAN's split-off energies were typically 5% under the measured ones (in Carrier and Wei, arXiv:cond-mat/0403409), while its gaps are usually too narrow, and its spin splittings have had only one test against measurement (Sakano et al., arXiv:1205.3005)."}, "notes": ["The bands, and so the gap, were made self-consistent with spin–orbit coupling, with no atom moved.", "The remaining notes are on the crystal's structure and ground state.", "With spin–orbit coupling a gap in r²SCAN+rVV10 is usually too narrow, so it needn't be nearer the real one than the gap without."], "caution": "The crystal's structure or ground state is in some doubt; see the notes after the results.", "values": {"r²SCAN_gap_without_the_coupling_eV": 0.16, "r²SCAN_gap_with_the_coupling_eV": 0.0}, "structure": {"origin_choice": 2, "cell": {"a": 10.052, "c": 7.316}, "sites": [["Ba", "8g", 0.25, 0.0156, 0.5587], ["Sn", "2a", 0.75, 0.25, 0.75], ["Sb", "8g", 0.25, 0.5144, 0.0378]], "relaxed_in": "r²SCAN+rVV10", "starting_structure": "a calculated one from the Alexandria database"}, "ground_state": {"method": "r²SCAN+rVV10", "program": "dft", "energy_above_hull_meV_per_atom": 16, "magnetic_order": "none"}, "notes_on_the_results": {"notes": ["With the coupling any gap is under 0.05 eV in this functional, so there are no band edges to tell of.", "HSE06 with the coupling keeps a gap, of 0.20 eV.", "The remaining notes are on the crystal's structure and ground state.", "In r²SCAN+rVV10, a gap as narrow as this crystal's is often half the real one, or less.", "Spin–orbit coupling takes the ground state's density of states at the Fermi level from 0.00 to 0.03 per eV per atom."]}, "run_times": {"this_property": ["r²SCAN single point, 2 runs (18 atoms): 18 s (16 k-points) and 31 s (54 k-points) on 4 vCPUs (AMD EPYC).", "r²SCAN single point with band energies (18 atoms, 45 k-points, bands at 38 k-points): 17 s on 16 vCPUs (AMD EPYC).", "r²SCAN single point with band energies (18 atoms, 45 k-points, bands at 3 k-points): 26 s on 4 vCPUs (AMD EPYC).", "r²SCAN+SOC single point with band energies (18 atoms, 24 k-points, with a search for the band edges over many further k-points): 50 s on 16 vCPUs (AMD EPYC).", "Together these used 23 vCPU-minutes."]}}